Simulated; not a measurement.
{"formula": "C4H5AgN4O3", "space_group": "P2_1", "property": "one free layer's structure and bands, and the energy to peel it off the crystal", "method": {"name": "r²SCAN+rVV10", "program": "dft", "known_error": "In our tests its exfoliation energies lay within the wide scatter of measurements for three crystals and 35% under the one measurement for a fourth, the gaps of 11 monolayers were on average a fifth narrower than tunnelling spectra give on a substrate (which itself narrows them), and the ionisation energies of three dichalcogenides were within 0.15 eV of the usual values on a substrate, so that with the narrow gaps their affinities came out 0.4 to 0.6 eV too large, while wide-gap BN's ionisation energy was 1.5 eV too small."}, "notes": ["Energies are for each Å² that the layer has in the crystal.", "The layers touch through hydrogen atoms and may be held by hydrogen bonds, which hold none of the crystals in our tests.", "A layer's two faces differ, and the crystal's layers all point one way, so the free layer's energy includes that of the field across it, which the crystal lacks.", "Here k is in the reciprocal vectors of the layer's cell.", "The layer is polar, so its ionisation energies and affinities are for its lower face and then its upper one, by the heights in its structure.", "The layer's values leave out spin–orbit coupling.", "The shortest contact between the crystal's layers is O–H.", "The layer was relaxed with about 14 Å of vacuum between its images, keeping its symmetry, and wasn't tested for distortions or unstable vibrations. Its cell is converged to about 0.3% by its stress, with any steps made between relaxations in fixed cells.", "The space group and the ground state are the bulk crystal's, as are the sizes of the errors in the later notes, though their warnings about the method hold for the layer too.", "The remaining notes are on the crystal's structure and ground state.", "r²SCAN+rVV10 puts Cu's and Ag's filled d levels too high, so such a compound's gap is typically 0.6 to 1.1 eV too narrow, and can close."], "caution": "Some of these results are doubtful; see the notes after them.", "structure": {"free_layer": {"layer_group_in_its_standard_setting": "p1", "cell": {"a": 3.57, "b": 12.934, "gamma": 98.59}, "columns": ["element", "x", "y", "height_Å"], "atoms": [["Ag", 0.9892, 0.0041, -0.62], ["Ag", 0.5795, 0.5121, 0.878], ["C", 0.7747, 0.221, -1.08], ["C", 0.2998, 0.7961, -1.001], ["C", 0.6731, 0.3175, -0.82], ["C", 0.4273, 0.7034, -0.713], ["C", 0.6681, 0.1771, 1.125], ["C", 0.281, 0.8305, 1.244], ["C", 0.5536, 0.275, 1.393], ["C", 0.4184, 0.7361, 1.551], ["O", 0.1139, 0.0017, -4.604], ["O", 0.8747, 0.9282, -2.775], ["O", 0.24, 0.0792, -2.69], ["O", 0.0442, 0.484, 2.61], ["O", 0.8052, 0.5621, 4.271], ["O", 0.0261, 0.4167, 4.604], ["N", 0.0775, 0.0031, -3.407], ["N", 0.7784, 0.1514, -0.074], ["N", 0.2232, 0.8594, 0.005], ["N", 0.572, 0.3466, 0.405], ["N", 0.484, 0.6716, 0.545], ["N", 0.4125, 0.2961, 2.591], ["N", 0.4993, 0.7133, 2.819], ["N", 0.9567, 0.4874, 3.873], ["H", 0.8527, 0.1967, -2.064], ["H", 0.2562, 0.822, -2.012], ["H", 0.6747, 0.3746, -1.613], ["H", 0.4869, 0.6519, -1.513], ["H", 0.6663, 0.1202, 1.923], ["H", 0.2205, 0.8818, 2.049], ["H", 0.3125, 0.3651, 2.74], ["H", 0.5885, 0.6442, 3.075], ["H", 0.4928, 0.2606, 3.415], ["H", 0.3641, 0.7459, 3.555]], "relaxed_in": "r²SCAN+rVV10"}, "bulk_crystal": {"cell": {"a": 3.482, "b": 15.389, "c": 12.691, "beta": 97.88}, "sites": [["Ag", "2a", 0.0377, 0.0009, 0], ["Ag", "2a", 0.4139, 0.8717, 0.4875], ["C", "2a", 0.2164, 0.0206, 0.7675], ["C", "2a", 0.2595, 0.5197, 0.777], ["C", "2a", 0.2855, 0.9912, 0.6694], ["C", "2a", 0.3321, 0.3818, 0.8459], ["C", "2a", 0.3806, 0.4906, 0.6846], ["C", "2a", 0.4151, 0.8887, 0.8402], ["C", "2a", 0.4896, 0.858, 0.7396], ["C", "2a", 0.4639, 0.3514, 0.7517], ["O", "2a", 0.0675, 0.7733, 0.9947], ["O", "2a", 0.0401, 0.2582, 0.4696], ["O", "2a", 0.1269, 0.6657, 0.4147], ["O", "2a", 0.1352, 0.1203, 0.4497], ["O", "2a", 0.1595, 0.154, 0.0811], ["O", "2a", 0.2092, 0.6492, 0.0717], ["N", "2a", 0.0393, 0.6927, 0.995], ["N", "2a", 0.0158, 0.1799, 0.5023], ["N", "2a", 0.23, 0.4636, 0.8574], ["N", "2a", 0.2756, 0.9673, 0.8528], ["N", "2a", 0.3718, 0.2779, 0.2703], ["N", "2a", 0.4317, 0.7685, 0.2567], ["N", "2a", 0.4134, 0.9104, 0.6539], ["N", "2a", 0.4774, 0.4072, 0.6702], ["H", "2a", 0.1088, 0.0853, 0.7789], ["H", "2a", 0.1796, 0.5866, 0.7878], ["H", "2a", 0.2323, 0.0331, 0.6003], ["H", "2a", 0.3232, 0.7464, 0.3224], ["H", "2a", 0.2782, 0.2595, 0.3396], ["H", "2a", 0.299, 0.2409, 0.2043], ["H", "2a", 0.3053, 0.3368, 0.9099], ["H", "2a", 0.3977, 0.5347, 0.6192], ["H", "2a", 0.3991, 0.73, 0.191], ["H", "2a", 0.4656, 0.8462, 0.9084]], "relaxed_in": "r²SCAN+rVV10", "starting_structure": "a measured one from the Crystallography Open Database"}}, "values": {"exfoliation_energy_meV_per_Å2": 51.3, "exfoliation_energy_meV_per_atom": 66, "exfoliation_energy_without_relaxing_the_layer_meV_per_Å2": 65.1, "layer_band_gap_eV": 0.94, "layer_gap_is_direct": null, "layer_least_direct_gap_eV": 1.0, "layer_least_direct_gap_at": "Γ", "layer_ionisation_energy_eV": [6.62, 4.92], "layer_electron_affinity_eV": [5.68, 3.98], "layer_step_in_vacuum_level_eV": 1.7, "layer_magnetic_order": "none", "layer_thickness_between_outermost_nuclei_Å": 9.21, "layer_strain_when_freed_percent": {"least": 1.4, "greatest": 2.8}, "layer_spacing_in_the_crystal_Å": 7.69, "shortest_contact_between_layers_Å": 2.0}, "ground_state": {"method": "r²SCAN+rVV10", "program": "dft", "energy_above_hull_meV_per_atom": 422, "magnetic_order": "none"}, "notes_on_the_results": {"notes": ["The layer changes its shape when it's freed, with atoms moving by up to 1.1 Å.", "The layer's gap comes out indirect, with its valence top at k = (0, 0.5) and its conduction bottom at k = (0.5, −0.5), but by under 0.1 eV, too little for the method to settle.", "The layer's gap in HSE06 isn't given, since that is set up only for a layer with a gap of its own whose two faces' vacuum levels differ by under 0.5 eV.", "The free layer's field may be why its gap is narrower than the crystal's. Its two edges would then lie towards opposite faces, and light might be only weakly absorbed between them. Neither was calculated."]}, "run_times": {"this_property": ["r²SCAN+rVV10 single point, 14 runs: from 18 s (34 atoms, 14 k-points, cell with vacuum) to 39 s (34 atoms, 14 k-points, spin-polarised, cell with vacuum) on 16 vCPUs (AMD EPYC), summing to 6.4 min.", "r²SCAN+rVV10 relaxation in a fixed cell, 9 runs: from 32 s (34 atoms, 14 k-points, cell with vacuum, 8 steps) to 97 s (68 atoms, 28 k-points, 12 steps) on 16 vCPUs (AMD EPYC), summing to 8.2 min.", "r²SCAN+rVV10 single point with band energies, 3 runs (34 atoms, 27 k-points, cell with vacuum): from 46 s (bands at 34 k-points) to 71 s (bands at 78 k-points) on 16 vCPUs (AMD EPYC), summing to 3.0 min.", "Together these used 4.7 vCPU-hours."]}}